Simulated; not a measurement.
{"formula": "Ni2CoSi", "space_group": "P4/mmm", "property": "magnetic moments under pressure", "method": {"name": "r²SCAN, from cells of slightly less and more volume with the shape and atoms relaxed, at 0 K", "program": "dft", "known_error": "In our tests of r²SCAN on three strongly magnetic metals, the net moment's fall with pressure was within 12% of the measured one in two of them, but three times too small in YFe₂, and in 29 crystals whose d ln m/d ln V was 1 or more, another meta-GGA found no magnetic order in half, and typically differed by a factor of two in the rest."}, "notes": ["The remaining notes are on the crystal's structure and ground state.", "r²SCAN puts the magnetic metals Cr, Fe and Co too low in energy beside many of their compounds, so one that has been made can seem unstable, most of all where that element is among its competing phases.", "r²SCAN can give a metal moments that are too large, or that the real one lacks, and can choose the wrong order."], "values": {"log_moment_slope_with_log_volume": 1.89, "hydrostatic_bulk_modulus_GPa": 231}, "structure": {"cell": {"a": 3.437, "c": 3.534}, "sites": [["Ni", "2e", 0, 0.5, 0.5], ["Co", "1a", 0, 0, 0], ["Si", "1c", 0.5, 0.5, 0]], "relaxed_in": "r²SCAN", "starting_structure": "a calculated one from the Alexandria database"}, "ground_state": {"method": "r²SCAN", "program": "dft", "energy_above_hull_meV_per_atom": 69, "magnetic_order": "antiferromagnetic"}, "notes_on_the_results": {"notes": ["With 2% less and more volume (steps of 0.02 in ln V), and the shape and atoms relaxed, in the same magnetic order, the pressure changes by +4.85 and −4.39 GPa, which is a bulk modulus of 231 GPa. Each 1% of volume changes a by 0.35% and c by 0.30%.", "The integral of the spin density's size, which is 0.44 μB per atom, changes by −3.76% when squeezed and by +3.80% when stretched, so d ln m/d ln V is 1.89."]}, "run_times": {"this_property": ["r²SCAN relaxation in a fixed cell, 5 runs (16 atoms, 512 k-points, spin-polarised): from 26 s (2 steps) to 70 s (4 steps) on 16 vCPUs, summing to 3.6 min."]}}